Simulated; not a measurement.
{"formula": "RuRh6Ga", "space_group": "P4/mmm", "property": "orbital make-up of the electronic states", "method": {"name": "r²SCAN, with Löwdin's projections of the states", "program": "our DFT code", "known_error": "In our tests on 61 crystals, our DFT code and VASP agreed within 0.05 eV on a centre and 1 point on a share nine times in ten, but another choice of orbitals often changes a share by 10 to 60% of itself, and typically moves a centre by 0.1 eV, or by 0.3 for an early metal's d and 0.7 for a metal's p."}, "notes": ["Our DFT code projects the states on free atoms' orbitals, made orthogonal by Löwdin's method, and our own script averages over energy, so counts and shares are approximate.", "A shell's centre is the mean energy of the middle 80% of its filled states, over all its element's atoms, and its marks are the means around their 10% and 90% points. Its count includes its share of the bonds, so a formally empty shell has one too.", "Energies are from the Fermi level, and states are counted down to −12 eV, or −17 for Ga 4s and Ga 4p. A shell may have gaps between its marks, so its centre is a mean and needn't be a level. Weight in a distant band can pull a mark far out, and the centre too.", "Densities of states are of both spins, and are converged to about 5%, except beside narrow peaks and in dips. Those at the Fermi level are averaged over about 0.1 eV, so beside a steep edge they take in its tail.", "The rest of the states lies in shells that aren't named, such as most elements' outer s, or in no orbital, as between the atoms. Most metals' empty p shells aren't projected on, so their neighbours' counts and shares take in part of that weight."], "values": {"filled_shells": {"Ru 4d": {"electrons_per_atom": 7.1, "centre_eV": -3.23, "lower_mark_eV": -5.6, "upper_mark_eV": -0.6}, "Rh 4d": {"electrons_per_atom": 8.2, "centre_eV": -3.0, "lower_mark_eV": -5.4, "upper_mark_eV": -0.7}, "Ga 4s": {"electrons_per_atom": 1.2, "centre_eV": -7.27, "lower_mark_eV": -8.9, "upper_mark_eV": -1.7}, "Ga 4p": {"electrons_per_atom": 2.1, "centre_eV": -4.05, "lower_mark_eV": -6.2, "upper_mark_eV": -1.4}}, "states_at_the_fermi_level_per_eV_per_atom": 0.72, "mean_states_per_eV_per_atom_in_ranges_from_the_fermi_level": {"−1.5 to 0 eV": 1.25, "−0.3 to 0 eV": 0.8, "0 to 0.3 eV": 0.78, "0 to 1.5 eV": 0.91}, "shares_at_the_fermi_level_percent": {"Rh 4d": 73, "Ru 4d": 20, "Ga 4p": 2, "the rest": 5}, "states_at_the_fermi_level_per_eV_per_atom_of_its_element": {"Ru 4d": 1.13, "Rh 4d": 0.7, "Ga 4s": 0.026, "Ga 4p": 0.12}}, "structure": {"cell": {"a": 3.795, "c": 7.615}, "sites": [["Ru", "1a", 0, 0, 0], ["Rh", "1c", 0.5, 0.5, 0], ["Rh", "1d", 0.5, 0.5, 0.5], ["Rh", "4i", 0, 0.5, 0.2451], ["Ga", "1b", 0, 0, 0.5]], "relaxed_in": "r²SCAN", "starting_structure": "a calculated one from the Alexandria database"}, "ground_state": {"method": "r²SCAN", "program": "our DFT code", "energy_above_hull_meV_per_atom": 9, "magnetic_order": "none"}, "notes_on_the_results": {"notes": ["Within 1.5 eV of the Fermi level the density of states, per eV and atom and averaged over about 0.1 eV, is highest (1.66) at +0.65 eV. It stays above half of that from +0.28 to +0.97 eV. Within 1.5 eV of the Fermi level it is lowest (0.33) at the upper end of that range."]}, "run_times": {"this_property": ["Our DFT code, r²SCAN single point with density of states (8 atoms, 405 k-points, 2,601-point k-mesh for the density of states): 40 s on 4 vCPUs (AMD EPYC)."]}}